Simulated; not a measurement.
{"formula": "GeSi", "space_group": "Pmma", "property": "effective masses", "method": {"name": "r²SCAN without spin–orbit coupling or phonons, as the bare bands' conductivity masses, averaged over each edge's carriers at 300 K", "program": "The DFT code and BoltzTraP2 26.3.1", "known_error": "In our tests against HSE06 with spin–orbit coupling, r²SCAN's mean masses were 8% off for the electrons of 12 semiconductors and 13% off for the holes of nine, which were mostly too light."}, "notes": ["A carrier's mass is the harmonic mean over directions.", "The distance to the next band is the least at one k-point, among the states within 0.1 eV of the edge.", "Coordinates of k are in the reciprocal axes of the conventional cell."], "structure": {"cell": {"a": 3.922, "b": 3.927, "c": 5.549}, "sites": [["Ge", "2e", 0.25, 0, 0.1306], ["Si", "2f", 0.25, 0.5, 0.38]], "relaxed_in": "r²SCAN", "starting_structure": "a calculated one from the Alexandria database"}, "values": {"electron_mass_mₑ": 0.37, "electron_masses_by_direction_mₑ": {"along a": 0.28, "along c": 0.32, "along b": 0.65}, "electron_density_of_states_mass_mₑ": 0.77, "effective_density_of_conduction_states_at_300_K_per_cm3": 1.7e+19, "conduction_bottom_at": "near k = (0.47, 0.5, 0)", "distance_to_the_next_conduction_band_eV": 0.0, "hole_mass_mₑ": 0.24, "hole_masses_by_direction_mₑ": {"along a": 0.13, "along c": 0.28, "along b": 0.72}, "hole_density_of_states_mass_mₑ": 0.4, "effective_density_of_valence_states_at_300_K_per_cm3": 6.3e+18, "valence_top_at": "Γ", "distance_to_the_next_valence_band_eV": 0.03}, "ground_state": {"method": "r²SCAN", "program": "dft", "energy_above_hull_meV_per_atom": 10, "magnetic_order": "none"}, "notes_on_the_results": {"notes": ["The remaining notes are on the crystal's structure and ground state.", "At its size, the gap in r²SCAN is typically 20 to 40% too narrow, by our tests, and can be under half the real one."]}, "run_times": {"this_property": ["r²SCAN single point with band energies, 6 runs (4 atoms, 240 k-points): from 3 s (bands at 1 k-point) to 7 s (bands at 248 k-points) on 4 vCPUs (AMD EPYC), summing to 32 s.", "BoltzTraP2, band interpolation and Boltzmann transport (4 atoms, 5 bands, 618 irreducible k-points): 10 s on 4 vCPUs (AMD EPYC).", "Together these used 2.8 vCPU-minutes."]}}